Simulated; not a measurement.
{"formula": "ZnInPS", "space_group": "R3m", "property": "point defect", "of": {"defect": "In vacancy"}, "method": {"name": "r²SCAN supercell at one k-point, searched from several starting structures in PBEsol, corrected for its size, and set against HSE06's band edges", "program": "VASP 6.6.1, with our DFT code for the band edges and the permittivity, and pydefect 0.10.1 for the correction"}, "notes": ["Charges from +1 to −3 were calculated, in a supercell of 48 atoms whose images lie 10.6 Å apart. There, at one mean-value k-point, away from Γ, VASP relaxed 29 defect structures with PBEsol, and then, with r²SCAN, the best at each charge that the defect held. A relaxation stops, often at its first step in the second functional, once it is predicted to gain under 4 meV more in the first or 8 meV in the second, and that gain is counted. One that runs out of steps may have up to 50 meV left. The size correction (after Kumagai and Oba) uses a static permittivity of 10.3 to 11.5 by axis.", "The remaining notes are on the crystal's structure and ground state.", "The gap in r²SCAN is typically 20 to 30% too narrow, by our tests."], "caution": "Some of these results are doubtful; see the notes after them.", "structure": {"cell": {"a": 4.033, "c": 19.538}, "sites": [["Zn", "3a", 0, 0, 0], ["In", "3a", 0, 0, 0.4977], ["P", "3a", 0, 0, 0.1196], ["S", "3a", 0, 0, 0.6279]], "relaxed_in": "r²SCAN", "starting_structure": "a calculated one from the Alexandria database"}, "values": {"host_band_gap_eV": 1.69, "stable_charges": [1, -1, -3], "further_charges_may_be_stable": true, "transition_levels": [{"charges": "+1/-1", "above_valence_band_eV": 0.85, "below_conduction_band_eV": 0.84}, {"charges": "-1/-3", "above_valence_band_eV": 1.58, "below_conduction_band_eV": 0.12}], "formation_energy_with_fermi_level_at_valence_band_top_eV": {"+1": 1.35, "0": 2.4, "-1": 3.06, "-2": 4.8, "-3": 6.22}, "formation_energy_with_fermi_level_in_mid_gap_eV": 2.2, "growth_for_these_energies": {"favours_the_defect": "most", "chemical_potentials_from_elements_at_0_K_eV": {"In": -0.76}, "in_equilibrium_with": ["the phases into which the crystal would decompose, in its place", "elemental P", "solid InP from the Materials Project"]}, "opposite_growth": {"chemical_potentials_from_elements_at_0_K_eV": {"In": 0.0}, "in_equilibrium_with": ["the phases into which the crystal would decompose, in its place", "elemental In"], "adds_to_formation_energy_eV": 0.75}, "capture_of_a_carrier": {"charge_before": 0, "captures": "electron", "zero_phonon_line_eV": 1.03, "relaxation_energy_eV": 1.09, "mean_phonon_energy_meV": 12, "huang_rhys_factor": 89.3, "classical_barrier_to_nonradiative_capture_eV": 0.0, "emission_peak_if_radiative_eV": null, "emission_width_at_300_K_eV": null}}, "ground_state": {"method": "r²SCAN", "program": "our DFT code", "energy_above_hull_meV_per_atom": 67, "magnetic_order": "none"}, "notes_on_the_results": {"notes": ["Aligned by the mean electrostatic potential, HSE06's valence-band top lies 0.27 eV below r²SCAN's, and its conduction-band bottom 0.19 eV above r²SCAN's, whose gap is 1.23 eV with the supercell's settings. Unless it is said below, a deep level stays put while those edges move, so its depth changes by that edge's shift.", "The level (+1/−1) takes more than one electron at once (negative U), and there the charge 0 lies 0.19 eV higher. The level (−1/−3) takes more than one electron at once (negative U), and there the charge −2 lies 0.16 eV higher.", "At a charge of −3, its 3 nearest P (at first 2.49 Å away) move about 0.45 Å inwards, and its nearest S (at first 2.54 Å away) moves by under 0.05 Å on average. At a charge of −1, one P atom nearby moves 2.2 Å, into the empty site, and then has 2 P at 2.24 Å and 1 Zn at 2.35 Å. At a charge of +1, one P atom nearby moves 2.5 Å, into the empty site, and then has 1 S at 2.21 Å and 2 P at 2.23 Å.", "These energies put the crystal 67 meV per atom above its competing phases of other formulas, so it is taken as level with them, which narrows the chemical potentials' range or fixes them.", "At a charge of 0 the defect can capture an electron from the conduction-band bottom, which frees 1.03 eV. The atoms then move, by 12.1 amu^½ Å in mass-weighted distance, and give 1.09 eV to phonons, which is more than that, so it gives off no light. Of that relaxation, 0.09 eV is the correction for the cell's size, mostly for the ions' polarisation beyond it. The motion and its forces are only those within the cell. By the forces that set off that motion, the phonons' mean energy is 12 meV, and so the Huang–Rhys factor is 89. The two states' parabolas cross 0.00 eV up, which is the classical barrier to capture without light. Any error in HSE06's gap passes into these energies. This capture is at the level (0/−1), 0.67 eV above the valence-band top and 1.03 eV below the conduction-band bottom. That isn't among the levels above, since the state at a charge of 0 misses being stable by 0.19 eV where it comes nearest. In that state, with one unpaired electron and 58% of the atoms' spin on one P, one P atom nearby moves 2.3 Å, into the empty site, and then has 2 P at 2.19 Å. Stiff modes rule the phonons' mean energy, so the Huang–Rhys factor is a lower bound. In our tests in GaN, this method's emission peaks were 0.15 to 0.9 eV too low.", "At a charge of −1 or above, the vacancy's holes can bond the anions around it in many ways. So further starting structures brought those anions together, or moved one towards the empty site. The most promising new structures, if any, were also relaxed in r²SCAN, and count where it finds them clearly lower. A still lower one isn't ruled out. That near the conduction-band bottom, and at so high a charge, (−1/−3) may not lie in the gap at all, given the error of the correction for the cell's size.", "No growth is in equilibrium with so unstable a crystal. Its own atoms' chemical potentials are on average 0.07 eV higher than those that are used, and one element's may be many times that, which would shift the formation energies, but not the levels.", "The size correction reaches 2.3 eV, so the energy at a charge of −3 is less sure. The level (−1/−3) lies inside r²SCAN's own conduction band, and would leave the gap if it moved with that edge to HSE06's. No charge more positive than +1 was calculated, though one was stable low in the gap for most such vacancies that we took further, so a level may be missing. At a charge of −1 and +1 it has in effect become P on In's site beside a vacancy of P. No barrier to that change was calculated, so a plain vacancy may persist, with other levels. Only the nearest neighbours are listed, so longer bonds may be left out."], "on_the_method": {"known_error": "This sort of defect wasn't checked systematically, but donors' levels deeper than 0.1 eV were 0.4 eV from measured ones on average, and anion vacancies' 0.6 eV; formation energies were 0.5 eV off for Schottky and Frenkel pairs, nearly all in halides, and a like calculation of neutral oxygen vacancies was 0.8 eV off."}}, "run_times": {"this_property": ["Our DFT code, r²SCAN single point (4 atoms, 108 k-points): 3 s on 4 vCPUs (AMD EPYC).", "Our DFT code, HSE06 single point (4 atoms, 196 k-points): 11 s on 16 vCPUs (AMD EPYC).", "Our DFT code, r²SCAN single point with band energies (4 atoms, 196 k-points, bands at 4 k-points): 3 s on 4 vCPUs (AMD EPYC).", "Our DFT code, r²SCAN DFPT Γ-point phonons, permittivity and Born charges with their ground state (4 atoms, 256 k-points, 864-point k-mesh for the density and further k-points of its own for the field's response): 21 s on 16 vCPUs (AMD EPYC).", "pydefect, finite-size charge corrections, 31 runs: 1 to 4 s each on 4 vCPUs, summing to 69 s.", "Its runs, timed or not, include those on the perfect crystal, and any on an element, but not those behind its hull of competing phases."]}}